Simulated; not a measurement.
{"formula": "SrNiO3", "space_group": "Pm-3m", "property": "orbital make-up of the electronic states", "method": {"name": "r²SCAN+U (U = 2.4 eV on Ni), with Löwdin's projections of the states", "program": "our DFT code", "known_error": "In our tests on eleven compounds of Cr to Ni, VASP's U, which acts on other orbitals than our DFT code's, gave the d states 1 to 9 points more of the valence edge, in one made the lowest empty state another band's, and moved the d states' centre up by up to 0.4 eV and the anion's p down by up to 0.6 in the five where those were compared, while another choice of orbitals often changes a share by 10 to 60% of itself."}, "notes": ["Our DFT code projects the states on free atoms' orbitals, made orthogonal by Löwdin's method, and our own script averages over energy, so counts and shares are approximate.", "A shell's centre is the mean energy of the middle 80% of its filled states, over all its element's atoms, and its marks are the means around their 10% and 90% points. Its count includes its share of the bonds, so a formally empty shell has one too.", "What a shell has below the lowest energy that is counted, as in the 2s bands of N, O and F, is left out, so its count can be short.", "Energies are from the Fermi level, and states are counted down to −12 eV. A shell may have gaps between its marks, so its centre is a mean and needn't be a level. Weight in a distant band can pull a mark far out, and the centre too.", "The U lowers the filled states of the shell that it acts on and raises the empty ones, so these figures depend on its size.", "Densities of states are of both spins, and are converged to about 5%, except beside narrow peaks and in dips. Those at the Fermi level are averaged over about 0.1 eV, so beside a steep edge they take in its tail.", "The rest of the states lies in shells that aren't named, such as most elements' outer s, or in no orbital, as between the atoms. Most metals' empty p shells aren't projected on, so their neighbours' counts and shares take in part of that weight.", "The empty d shell of Sr is projected on for the shares, and not for the counts.", "The d shell of Sr is wide enough to take in part of the neighbours' states, so its weight at the Fermi level can be too high.", "The remaining notes are on the crystal's structure and ground state.", "r²SCAN+U can choose the wrong magnetic order, or give one to a crystal that really has none."], "caution": "The crystal's structure or ground state is in some doubt; see the notes after the results.", "values": {"filled_shells": {"Ni 3d": {"electrons_per_atom": 8.0, "centre_eV": -3.68, "lower_mark_eV": -5.5, "upper_mark_eV": -1.0}, "O 2p": {"electrons_per_atom": 5.0, "centre_eV": -2.3, "lower_mark_eV": -5.2, "upper_mark_eV": -0.5}}, "states_at_the_fermi_level_per_eV_per_atom": 0.48, "mean_states_per_eV_per_atom_in_ranges_from_the_fermi_level": {"−1.5 to 0 eV": 1.24, "−0.3 to 0 eV": 0.52, "0 to 0.3 eV": 0.39, "0 to 1.5 eV": 0.18}, "shares_at_the_fermi_level_percent": {"O 2p": 91, "Ni 3d": 6, "Sr 4d": 1, "the rest": 2}, "states_at_the_fermi_level_per_eV_per_atom_of_its_element": {"Sr 4d": 0.034, "Ni 3d": 0.15, "O 2p": 0.73}}, "structure": {"cell": {"a": 3.832}, "sites": [["Sr", "1a", 0, 0, 0], ["Ni", "1b", 0.5, 0.5, 0.5], ["O", "3c", 0, 0.5, 0.5]], "relaxed_in": "r²SCAN+U (U = 2.4 eV on Ni)", "starting_structure": "a calculated one from the Materials Project"}, "ground_state": {"method": "r²SCAN+U", "program": "our DFT code", "energy_above_hull_meV_per_atom": 147, "magnetic_order": "ferrimagnetic"}, "notes_on_the_results": {"notes": ["Within 1.5 eV of the Fermi level the density of states, per eV and atom and averaged over about 0.1 eV, is highest (1.92) at −0.90 eV. It stays above half of that from −1.58 to −0.48 eV, which reaches beyond those 1.5 eV. Within 1.5 eV of the Fermi level it is lowest (0.10) at +1.45 eV.", "The remaining notes are on the crystal's structure and ground state.", "The crystal lies 147 meV per atom above another structure of this formula, one from our own calculations in space group Pnma.", "The electrons with a U may settle in several states, and this is the lowest that a search found in this cell.", "The crystal comes out as a metal with its U, which suits insulators: a U favours moments, and an order of charges or orbitals that would open a gap can be missed."]}, "run_times": {"this_property": ["Our DFT code, r²SCAN+U single point with density of states, 2 runs (5 atoms, 9×9×9 k-mesh, 17×17×17 k-mesh for the density of states, spin-polarised): 19 to 21 s each on 4 vCPUs (AMD EPYC).", "Of these, the runs added for the analysis of the shells (methods run: r²SCAN+U) used 76 vCPU-seconds.", "Of these, the runs added for the analysis of the Fermi level (methods run: r²SCAN+U) used 84 vCPU-seconds.", "A calculation may also rest on runs that weren't added for it."]}}